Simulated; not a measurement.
{"material": "amorphous SiO₂", "defect": "Br in place of O", "method": "These results are calculated by density functional theory, in the hybrid HSE06 unless a key names another functional. The film is modelled by 6 periodic cells, with no surface, which were chosen from 12 for a low energy, a wide gap and few dangling bonds. First the learned potential PET-MAD-S 1.6 quenched them from the melt at about 80 K/ps, with springs to keep hot anions from pairing. r²SCAN then aged each by keeping whichever of over 100 local disturbances lowered it, and r²SCAN+rVV10 relaxed it to zero stress. Plain r²SCAN then relaxed its atoms once more. Each site is a random O atom of a cell. The film only relaxes about the defect, and isn't melted or annealed with it, so an impurity that was there during growth may be bonded otherwise. Our plane-wave PAW DFT code relaxed each charge at fixed volume and spin, first in r²SCAN (500 eV) from distorted starts and from the neighbouring charges' structures, and then in HSE06 (450 eV) from the best of those, at the k-point (¼, ¼, ¼), with Γ too for the band edges. Spin–orbit coupling and zero-point motion are left out. Charged cells have Kumagai and Oba's correction, and vertical levels that of Gake et al., both in our own code, with the film's dielectric constants from perturbation theory in r²SCAN, at Γ in one to three of its cells.", "known_error": "In our tests, mostly on vacancies, H and main-group guests in oxides and nitrides, a site's thermodynamic level in HSE06 moved by 0.05 eV in VASP at the same structures (root mean square), by 0.2 in a cell four times as large, and by 0.2 with 60% more starts, which moved a mean of six sites by 0.1. Most hardly moved, and a few by 1 eV or more. Those starts moved HSE06's vertical levels by 0.4 eV, and formation energies in both HSE06 and r²SCAN by 0.2, apart from two sites in Si₃N₄. Where we compared them, HSE06's gaps of such cells lay from about 1.5 eV under measured ones (SiO₂ and AlN) to about 1 over (Nb₂O₅), so whether a level near an edge is in a real film's gap isn't settled.", "check_against_measurements": "In HSE06, eleven vertical levels in amorphous oxides were 0.9 eV from measured absorption, photoemission and detrapping energies (root mean square), which misses our bar of 0.6, though an absorption also has the attraction that these leave out. The error in a change was 1.2 eV, against 2.1 for predicting none. HSE06's thermodynamic levels in two silicate glasses failed against redox potentials in melts: under 80% of pairs were in order, and changes were worse than predicting none. A melt compensates each charge and these cells don't, and the errors follow the defect's charge, by about 1 eV for each unit.", "warnings": ["Some of these results are doubtful; see the notes after them."], "definitions": "A level is the Fermi level at which two relaxed charges are equal in energy, whatever barrier lies between them. A vertical level keeps the atoms of its first charge, and has no attraction between electron and hole. Each method's edges are its own highest filled and lowest empty levels of the same cell with nothing added. They can be tail states, and they and the film's own traps can lie on the miscoordinated atoms that a fast quench leaves. U is the level at which a charge gains an electron less that at which it loses one. It is given only at sites where every carrier is on or beside the defect, so its mean needn't be the difference of the mean levels. A carrier counts as spread if under about half of it lies in a sphere of 15 atoms' volume. So small a cell can't hold a shallow, hydrogen-like state. A state with no unpaired electron is spin-restricted. Each method has its own state of each charge, which is the lowest that it found, except that one with a spread carrier has to be 0.7 eV lower to count, and one with a carrier trapped elsewhere 0.5 eV. Charges that weren't tried can be lower, as the film itself can trap further carriers. A bond is any contact within 0.45 Å of the covalent radii's sum that no third atom bridges at over 80°. Formation energies have the Fermi level at the method's own valence edge, and exchange atoms with solid Br₂ and O₂ molecules. They leave out what the glass itself gained, where undoing the defect shows a gain. An atom's spin or share is that in its Voronoi cell.", "charges_tried": ["+1", "0", "−1"], "site": "4 of 6", "place_angstrom": [11.14, 1.33, 4.03], "bonds_of_the_O_that_was_there_in_r2scan": "Si at 1.63, Si at 1.63 Å", "the_host_cells_atoms_by_number_of_bonds_in_r2scan": {"O": {"2": 72}, "Si": {"4": 36}}, "structure_before_relaxing_made_from_the_r2scan_host": {"lattice_angstrom": [[11.41, 0.223, 0.147], [0.223, 12.046, -0.093], [0.147, -0.094, 12.041]], "positions_angstrom": {"O1": [6.45, 6.72, 9.76], "O2": [2.23, 5.91, 9.3], "O3": [4.02, 2.93, 5.45], "O4": [10.4, 8.56, 7.47], "O5": [5.74, 7.65, 3.22], "O6": [7.11, 5.96, 4.76], "O7": [0.32, 7.21, 5.34], "O8": [8.82, 6.35, 10.98], "O9": [1.37, 2.46, 5.57], "O10": [2.19, 7.84, 0.59], "O11": [10.82, 7.59, 9.81], "O12": [8.54, 3.82, 3.38], "O13": [9.56, 9.75, 0.67], "O14": [0.62, 6.13, 2.06], "O15": [2.11, 3.49, 10.1], "O16": [2.99, 0.72, 0.73], "O17": [9.32, 1.79, 11.4], "O18": [7.53, 3.39, 10.34], "O19": [2.1, 5.39, -0.1], "O20": [8.38, 8.29, 9.2], "O21": [4.98, 0.57, 4.84], "O22": [0.73, 9.84, 1.33], "O23": [10.17, 10.09, 9.67], "O24": [11.16, 5.97, 7.54], "O25": [3.62, 11.52, 2.97], "O26": [10.0, 3.88, 6.52], "O27": [7.49, 8.54, 4.92], "O28": [10.43, 8.42, 2.69], "O29": [8.2, 3.86, 0.78], "O30": [3.13, 5.92, 2.19], "O31": [2.86, -0.24, 10.22], "O32": [2.95, 11.1, 7.57], "O33": [11.42, 5.29, 10.76], "O34": [10.65, 7.32, 0.34], "O35": [8.27, 2.16, 5.46], "O36": [7.47, 8.48, 11.68], "O37": [3.11, 10.21, 0.08], "O38": [9.35, 5.94, 2.15], "O39": [6.85, 1.59, 12.06], "O40": [8.44, 2.44, 8.03], "O41": [0.8, 11.22, 8.96], "O42": [5.89, 10.27, 3.75], "O43": [2.76, 7.3, 4.4], "O44": [5.35, 11.64, 11.32], "O45": [9.19, 6.81, 5.99], "O46": [11.1, 11.71, 11.49], "O47": [2.26, 4.69, 4.49], "O48": [6.73, 4.58, 8.16], "O49": [2.59, 4.38, 7.09], "O50": [1.54, 11.88, 5.49], "O51": [7.61, 9.15, 2.22], "O52": [5.39, 0.44, 1.81], "O53": [3.8, 2.08, 2.99], "O54": [6.28, 2.6, 3.87], "O55": [11.81, 1.99, 10.95], "O56": [10.29, 11.2, 2.79], "O57": [11.46, 3.49, 8.66], "O58": [3.84, 10.42, 5.31], "O59": [6.74, 5.4, 2.25], "O60": [1.11, 9.35, 10.81], "O61": [2.44, 7.03, 6.97], "O62": [10.72, 1.42, 1.46], "O63": [1.68, 9.3, 5.96], "O64": [4.7, 5.42, 4.09], "O65": [1.8, 1.4, 8.53], "O66": [9.22, 4.8, 8.84], "O67": [4.54, 5.96, 8.07], "O68": [8.6, 1.27, 3.06], "O69": [7.46, 11.13, 0.4], "O70": [6.77, 7.05, 7.12], "O71": [10.57, 1.37, 6.57], "Si72": [7.89, 2.45, 3.93], "Si73": [8.23, 4.77, 2.11], "Si74": [3.82, 0.72, 2.11], "Si75": [6.12, 0.23, 0.39], "Si76": [1.97, 6.35, 1.17], "Si77": [8.0, 2.65, 11.69], "Si78": [2.95, 5.78, 7.85], "Si79": [3.76, 11.54, 11.54], "Si80": [0.41, 1.15, 5.37], "Si81": [2.25, 11.88, 8.77], "Si82": [7.95, 3.77, 8.85], "Si83": [1.83, 7.72, 5.65], "Si84": [2.46, 10.69, 6.08], "Si85": [10.61, 7.2, 6.61], "Si86": [1.05, 2.46, 9.49], "Si87": [10.56, 6.99, 1.92], "Si88": [4.66, 11.19, 4.19], "Si89": [10.52, 4.55, 7.9], "Si90": [2.54, 3.59, 5.66], "Si91": [7.95, 9.63, 0.71], "Si92": [9.93, 8.66, 9.0], "Si93": [10.43, 6.55, 10.97], "Si94": [10.15, 0.79, 2.86], "Si95": [11.5, 10.68, 10.33], "Si96": [10.6, 9.87, 1.92], "Si97": [6.05, 6.09, 3.54], "Si98": [10.74, 1.23, 11.89], "Si99": [1.75, 9.32, 0.18], "Si100": [3.17, 5.84, 3.8], "Si101": [6.7, 8.92, 3.54], "Si102": [7.73, 7.46, 10.43], "Si103": [1.66, 4.98, 10.49], "Si104": [4.8, 2.09, 4.31], "Si105": [9.32, 2.41, 6.65], "Si106": [7.63, 7.13, 5.74], "Si107": [6.13, 6.09, 8.27], "Br108": [11.14, 1.33, 4.03]}}, "gap_in_hse06_ev": 7.47, "gap_in_r2scan_ev": 6.37, "levels": [{"charges": "+1/0", "above_valence_edge_in_hse06_ev": 5.39, "below_conduction_edge_in_hse06_ev": 2.08, "above_valence_edge_in_r2scan_ev": 4.43, "notes_on_hse06": ["Here a carrier lies mainly on the film's atoms beyond the defect's first neighbours at charge 0, in a trap that the film has anyway or that the defect made."]}, {"charges": "0/−1", "above_valence_edge_in_hse06_ev": 5.79, "below_conduction_edge_in_hse06_ev": 1.68, "above_valence_edge_in_r2scan_ev": 4.97, "notes_on_hse06": ["Here a carrier lies mainly on the film's atoms beyond the defect's first neighbours at charge 0, in a trap that the film has anyway or that the defect made."]}], "vertical_levels": [{"from_charge": "−1", "to_charge": "0", "above_valence_edge_in_hse06_ev": 2.78, "below_conduction_edge_in_hse06_ev": 4.69}], "states_in_hse06": [{"charge": "+1", "unpaired_electrons": 0, "lowest_of_the_charges_tried_at_fermi_levels": "below 5.39 eV", "formation_energy_in_r2scan_ev": 1.1, "correction_included_in_hse06_ev": 0.46, "bonds_of_the_added_Br": "Si at 2.20 Å", "other_minima": [{"uncorrected_energy_over_this_in_hse06_ev": 0.28, "unpaired_electrons": 0}], "unpaired_electrons_tried_in_either_method": [0], "starts": {"HSE06": 2, "r²SCAN": 8}, "largest_force_ev_per_angstrom": 0.012, "relaxed_positions_of_atoms_that_moved_over_0.15_angstrom": {"O1": [6.56, 6.62, 9.72], "O2": [2.61, 5.86, 9.63], "O3": [4.19, 2.92, 5.7], "O4": [10.25, 8.58, 7.4], "O7": [0.51, 7.43, 5.45], "O9": [1.6, 2.57, 6.12], "O12": [8.64, 3.71, 3.28], "O13": [9.41, 9.68, 0.53], "O15": [2.06, 3.41, 10.24], "O16": [2.89, 0.75, 1.09], "O17": [9.02, 1.6, 11.1], "O18": [7.37, 3.4, 10.26], "O19": [2.09, 5.29, 0.14], "O21": [5.26, 0.6, 4.96], "O22": [0.53, 9.74, 1.35], "O25": [3.67, 11.6, 3.32], "O28": [10.18, 8.33, 2.63], "O29": [8.16, 3.7, 0.68], "O30": [3.02, 6.05, 2.47], "O31": [2.53, 0.2, 10.59], "O32": [3.31, 11.14, 8.07], "O33": [11.56, 5.37, 10.73], "O35": [8.61, 2.0, 5.41], "O36": [7.32, 8.39, 11.68], "O37": [2.86, 10.3, 0.16], "O38": [9.33, 5.81, 1.96], "O39": [6.63, 1.58, 12.02], "O41": [0.93, 11.04, 8.96], "O43": [3.02, 7.29, 4.81], "O44": [5.09, 11.69, 11.41], "O45": [9.37, 6.83, 5.7], "O47": [2.41, 4.71, 4.8], "O49": [2.89, 4.44, 7.4], "O50": [1.8, 11.97, 6.2], "O51": [7.49, 9.25, 2.17], "O53": [3.97, 2.12, 3.22], "O54": [6.41, 2.74, 4.15], "O55": [11.5, 2.07, 10.88], "O56": [9.99, 11.1, 2.65], "O57": [11.52, 3.64, 8.62], "O58": [4.13, 10.61, 5.72], "O59": [6.75, 5.25, 2.22], "O61": [2.32, 7.03, 7.34], "O62": [10.24, 1.36, 1.24], "O63": [2.02, 9.36, 6.34], "O65": [1.51, 1.34, 8.49], "O67": [4.69, 6.26, 7.98], "O68": [8.36, 1.16, 3.04], "O69": [7.29, 11.1, 0.25], "O70": [7.05, 7.03, 7.07], "O71": [10.73, 1.44, 7.01], "Si73": [8.23, 4.62, 2.01], "Si74": [3.85, 0.74, 2.38], "Si75": [5.96, 0.22, 0.4], "Si76": [1.92, 6.35, 1.35], "Si77": [7.82, 2.58, 11.57], "Si78": [3.14, 5.88, 8.1], "Si79": [3.53, 11.68, 11.8], "Si80": [0.92, 1.29, 6.79], "Si81": [2.27, 11.87, 9.04], "Si83": [2.0, 7.79, 5.96], "Si84": [2.8, 10.73, 6.56], "Si86": [0.89, 2.57, 9.57], "Si88": [4.81, 11.24, 4.43], "Si90": [2.79, 3.67, 5.99], "Si91": [7.79, 9.62, 0.63], "Si94": [9.84, 0.65, 2.64], "Si96": [10.38, 9.75, 1.84], "Si98": [10.43, 1.16, 11.68], "Si99": [1.62, 9.27, 0.26], "Si100": [3.27, 5.87, 4.04], "Si103": [1.78, 4.96, 10.67], "Si104": [4.97, 2.13, 4.52], "Si106": [7.79, 7.11, 5.62], "Si107": [6.27, 6.14, 8.19], "Br108": [11.51, 1.4, 3.84]}}, {"charge": "0", "unpaired_electrons": 1, "carriers": "some trapped elsewhere in the film", "lowest_of_the_charges_tried_at_fermi_levels": "above 5.39 eV and below 5.79 eV", "formation_energy_in_r2scan_ev": 5.53, "bonds_of_the_added_Br": "Si at 2.21 Å", "atoms_with_most_spin": [{"atom": "Si94", "spin": 0.63, "from_the_added_atom_angstrom": 3.0, "bonds": "O at 1.63, O at 1.65, O at 1.66 Å"}, {"atom": "Br108", "spin": 0.1}], "other_minima": [{"uncorrected_energy_over_this_in_hse06_ev": 1.62, "unpaired_electrons": 1, "carriers": "on or beside the defect"}], "unpaired_electrons_tried_in_either_method": [1], "starts": {"HSE06": 2, "r²SCAN": 20}, "largest_force_ev_per_angstrom": 0.027, "relaxed_positions_of_atoms_that_moved_over_0.15_angstrom": {"O1": [6.62, 6.55, 9.68], "O2": [2.65, 5.93, 9.69], "O3": [4.17, 2.96, 5.72], "O6": [7.25, 5.92, 4.64], "O7": [0.53, 7.38, 5.52], "O9": [1.61, 2.6, 6.26], "O10": [2.03, 7.81, 0.79], "O12": [8.53, 3.7, 3.1], "O13": [9.39, 9.61, 0.51], "O14": [0.43, 6.06, 2.19], "O15": [2.09, 3.48, 10.29], "O16": [2.92, 0.7, 1.08], "O17": [9.07, 1.64, 11.2], "O18": [7.35, 3.23, 10.09], "O19": [2.09, 5.32, 0.2], "O21": [5.24, 0.64, 5.0], "O22": [0.45, 9.77, 1.43], "O25": [3.76, 11.56, 3.29], "O27": [7.64, 8.49, 4.82], "O28": [10.13, 8.29, 2.65], "O29": [7.95, 3.8, 0.53], "O30": [2.94, 6.06, 2.55], "O31": [2.54, -0.12, 10.63], "O32": [3.23, 11.24, 7.95], "O33": [11.59, 5.43, 10.74], "O35": [8.56, 2.15, 5.23], "O36": [7.29, 8.36, 11.64], "O37": [2.88, 10.21, 0.37], "O38": [9.23, 5.83, 1.86], "O39": [6.61, 1.52, 11.91], "O40": [8.46, 2.4, 7.81], "O41": [0.91, 11.03, 8.94], "O42": [5.99, 10.26, 3.92], "O43": [3.04, 7.32, 4.87], "O44": [5.1, 11.54, 11.48], "O45": [9.4, 6.78, 5.75], "O47": [2.39, 4.75, 4.88], "O48": [6.71, 4.53, 7.94], "O49": [2.88, 4.5, 7.46], "O50": [1.84, 11.98, 5.87], "O51": [7.45, 9.17, 2.13], "O53": [3.93, 2.11, 3.23], "O54": [6.31, 2.83, 4.11], "O55": [11.56, 2.17, 11.1], "O56": [9.76, 11.01, 2.66], "O58": [4.15, 10.56, 5.68], "O60": [1.02, 9.31, 10.93], "O61": [2.35, 7.11, 7.41], "O62": [10.23, 1.3, 1.39], "O63": [1.98, 9.4, 6.3], "O65": [1.65, 1.39, 8.78], "O67": [4.71, 6.27, 8.0], "O68": [8.07, 1.14, 2.9], "O69": [7.31, 11.08, 0.27], "O70": [7.06, 7.0, 7.03], "O71": [10.73, 1.39, 6.52], "Si73": [8.1, 4.67, 1.88], "Si74": [3.88, 0.73, 2.37], "Si75": [5.97, 0.18, 0.4], "Si76": [1.85, 6.33, 1.42], "Si77": [7.78, 2.54, 11.48], "Si78": [3.15, 5.94, 8.15], "Si79": [3.54, 11.54, 11.86], "Si80": [0.81, 1.3, 5.73], "Si81": [2.25, 11.91, 9.03], "Si82": [7.9, 3.69, 8.66], "Si83": [2.01, 7.82, 6.01], "Si84": [2.77, 10.79, 6.46], "Si86": [0.95, 2.53, 9.67], "Si87": [10.43, 6.9, 1.87], "Si88": [4.87, 11.25, 4.45], "Si90": [2.77, 3.7, 6.07], "Si91": [7.77, 9.57, 0.6], "Si94": [9.62, 0.6, 2.76], "Si96": [10.3, 9.73, 1.86], "Si98": [10.48, 1.2, 11.82], "Si99": [1.55, 9.28, 0.36], "Si100": [3.24, 5.9, 4.11], "Si103": [1.8, 5.0, 10.71], "Si104": [4.91, 2.16, 4.54], "Si105": [9.46, 2.42, 6.51], "Si106": [7.83, 7.08, 5.6], "Si107": [6.29, 6.1, 8.15], "Br108": [12.15, 1.94, 3.71]}}, {"charge": "−1", "unpaired_electrons": 0, "carriers": "on or beside the defect", "lowest_of_the_charges_tried_at_fermi_levels": "above 5.79 eV", "formation_energy_in_r2scan_ev": 10.5, "correction_included_in_hse06_ev": 0.28, "bonds_of_the_added_Br": "Si at 2.66 Å", "shortest_new_or_shortened_unbridged_contacts_between_the_films_cations": ["Si80–Si94 at 2.48 Å"], "other_minima": [{"uncorrected_energy_over_this_in_hse06_ev": -0.33, "unpaired_electrons": 0, "carriers": "some trapped elsewhere in the film"}], "unpaired_electrons_tried_in_either_method": [0, 2], "starts": {"HSE06": 2, "r²SCAN": 15}, "largest_force_ev_per_angstrom": 0.046, "relaxed_positions_of_atoms_that_moved_over_0.15_angstrom": {"O5": [5.66, 7.77, 3.34], "O9": [1.54, 2.27, 5.54], "O12": [8.23, 3.85, 3.16], "O17": [9.43, 1.97, 11.75], "O18": [7.56, 3.14, 10.24], "O21": [4.8, 0.53, 4.91], "O24": [11.14, 6.0, 7.69], "O26": [10.14, 3.93, 6.6], "O29": [7.91, 4.07, 0.59], "O31": [2.95, -0.36, 10.11], "O32": [2.83, 11.2, 7.42], "O35": [8.2, 2.53, 5.44], "O46": [10.94, 11.74, 11.44], "O50": [1.41, 11.81, 5.24], "O54": [6.28, 2.35, 3.79], "O55": [11.87, 1.94, 11.09], "O56": [10.33, 11.15, 2.97], "O57": [11.49, 3.48, 8.81], "O58": [3.7, 10.33, 5.21], "O59": [6.64, 5.65, 2.16], "O62": [10.94, 1.17, 1.6], "O68": [8.81, 1.28, 3.23], "O71": [10.52, 1.41, 6.21], "Si73": [8.06, 4.89, 1.97], "Si80": [0.36, 1.18, 4.95], "Si84": [2.32, 10.71, 5.96], "Si94": [10.4, 0.76, 3.12], "Si98": [10.8, 1.21, 12.06], "Si105": [9.38, 2.51, 6.51], "Br108": [11.2, 3.52, 3.58]}}], "notes_on_the_results": {"warnings": ["HSE06 often shares a hole between two O in silica, as at five of our six sites of Al there, where spin resonance finds it on one."]}}